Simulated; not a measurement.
{"material": "amorphous SiO₂/largely crystalline HfO₂ with an oxide layer of 50% Al and 50% In", "family": "dipole layers between amorphous silica and largely crystalline hafnia", "design": {"dopant": "Al", "codopant": "In", "share": 50}, "added_cations_1e14_per_cm2": {"Al": 3.63, "In": 3.63}, "method": "Learned potentials made this structure. NEP89 quenched the two films, and PET-MAD relaxed them, and then, with every mass set to 25 u, melted the middle of the stack at 5000 K, held it at 3200 K for 4.5 ps, cooled it to 1400 K in 9 ps and then to 100 K, and relaxed it. r²SCAN at 500 eV (PAW, Γ point, dipole correction) then relaxed it for up to 12 steps, towards 0.12 eV/Å. Atoms tagged 0 stayed where the potentials put them, and those tagged 2 moved as one body. The undoped stacks' and crystalline oxides' values were calculated beforehand in the DFT code, with the same PAW files. A threshold shift is the vacuum step of a blank, which is the same stack with a layer of HfO₂, less this stack's.", "check_against_measurements": "This method missed its check: for six elements, differences between mean shifts were 0.32 V off, where 0.25 was allowed and predicting no change gives 0.44. That supports a large change's direction, and not its size. The other quantities are unchecked. Measured with Al alone, in other stacks: +40 mV for each 10¹⁴/cm² (Suarez-Segovia et al., IEEE Electron Device Letters), and +0.12 V for 0.56 nm of its oxide (Zheng et al., IEEE Transactions on Electron Devices, 2022). No measured shift was compared for In.", "limits": "There is no silicon channel, gate metal or fixed charge, and the layer was put at the interface by hand. The potentials have no explicit long-range electrostatics. PET-MAD's energies favour large dipoles more than r²SCAN's do, so it probably exaggerates differences between layers. The slab's free faces can set its gap. The melt's height is fixed by an assumed volume for each oxide, which the added thickness mostly repeats.", "note": "This is one small glass. Its step scatters from glass to glass by 0.6 to 1.2 V, depending on the layer, so only the mean of many is a prediction. A state's shares are as the DFT code divides it among the atoms, and another division would give other shares.", "zero_of_the_shifts": "The blank only adds HfO₂ to HfO₂, which should shift nothing, yet its vacuum step lies 0.26 ± 0.05 V from that of the stack with no layer, for an unknown cause. So the zero of these shifts is unsure by about that much, and those from the blank were mostly more negative than the measured ones.", "threshold_shift_of_all_cells_V": {"mean": 0.037, "standard_error": 0.075, "cells": 128, "mean_from_the_stack_with_no_layer": 0.302}, "r2SCAN": {"vacuum_step_hafnia_less_silica_eV": -2.498, "slab_gap_eV": 2.739, "highest_filled_state_shares": {"O": 0.95, "Si": 0.04, "Hf": 0.0, "In": 0.0, "Al": 0.01}, "lowest_empty_state_shares": {"O": 0.56, "Si": 0.03, "Hf": 0.05, "In": 0.32, "Al": 0.03}, "threshold_shift_V": 1.133, "largest_force_left_eV_per_angstrom": 0.051, "dopants": {"Al": {"effective_coordination_number": 4.32, "oxygen_bond_angstrom": 1.804, "share_of_its_oxygens_on_Si": 0.47, "share_of_its_oxygens_on_Hf": 0.47}, "In": {"effective_coordination_number": 4.89, "oxygen_bond_angstrom": 2.14, "share_of_its_oxygens_on_Si": 0.53, "share_of_its_oxygens_on_Hf": 0.4}}, "Si_O_Si_bridges": 38, "oxygens_on_one_Si": 20, "O_O_bonds": 0}, "structure_from_the_learned_potentials": {"cell_angstrom": [10.5, 10.5, 29.0], "elements": "O O O O O Si Si O Si Si Si Si O O O O O O Si O O O Si O Si Si O Si Si O O O O O O Si O O O O Si O O O O Si Si Si O O O Si Si Si O O O O O O O Si O O O Si O O Si Si O O Hf O O O Hf Hf O O O O Hf O O Hf O O Hf O Hf O O O Hf O O O O O Hf Hf O O O O O O O Hf O O O O O O O Hf Hf Hf Hf O O O O O Hf O O Hf Hf O O Hf Hf O O Hf Hf O Hf Hf O O O In O O In O Al O Al Al O O O O O In O In O Al", "tags": "00011101110100101100001110110011101000110001010010101100001001111000111112211211212111211122221112222112222221121112112221112222221211211211122111111111111111111111", "positions_angstrom": [[0.65, 7.372, 8.744], [7.923, 1.244, 8.973], [8.606, 9.774, 5.96], [0.333, 4.135, 16.165], [4.37, 10.249, 14.204], [7.844, 6.937, 10.111], [7.054, 9.508, 6.402], [6.591, 7.718, 10.769], [8.106, 2.816, 9.352], [5.242, 7.419, 11.557], [3.577, 5.791, 7.335], [6.356, 6.477, 14.16], [9.646, 9.429, 8.267], [1.666, 3.479, 5.408], [9.06, 7.943, 10.217], [0.365, 2.667, 7.506], [1.899, 5.756, 14.033], [2.407, 2.62, 13.268], [6.63, 6.561, 7.138], [2.725, 1.775, 7.029], [2.504, 6.864, 6.735], [7.392, 6.573, 8.582], [9.957, 4.19, 17.549], [3.408, 4.365, 11.189], [5.295, 4.12, 16.117], [6.426, 0.661, 8.71], [5.629, 0.626, 10.115], [8.996, 5.73, 12.658], [10.016, 9.482, 6.699], [9.395, 3.806, 5.635], [9.33, 2.942, 10.357], [8.264, 5.759, 11.173], [5.062, 9.363, 17.814], [0.58, 0.2, 6.516], [7.004, 1.307, 12.295], [1.262, 1.297, 7.519], [8.175, 3.65, 7.948], [7.003, 2.709, 5.709], [6.702, 3.059, 10.287], [4.135, 6.836, 10.57], [0.353, 3.848, 6.359], [1.536, 0.612, 8.948], [5.041, 6.431, 7.426], [4.592, 2.256, 11.868], [3.737, 4.37, 6.589], [1.632, 1.197, 13.109], [5.783, 1.675, 6.018], [3.136, 2.977, 6.024], [5.675, 4.406, 17.678], [4.432, 2.27, 5.291], [0.659, 3.801, 18.645], [7.929, 3.869, 6.361], [2.984, 5.705, 10.383], [3.095, 2.888, 11.725], [6.676, 9.743, 7.975], [6.801, 7.912, 6.233], [5.627, 1.62, 7.652], [6.175, 0.134, 5.576], [4.875, 8.892, 12.166], [0.434, 5.36, 6.976], [0.163, 8.031, 6.283], [10.332, 8.588, 9.479], [0.645, 9.373, 10.6], [5.437, 6.42, 12.822], [0.132, 0.978, 12.407], [0.928, 6.899, 7.189], [2.892, 5.455, 8.766], [7.207, 5.324, 6.251], [5.965, 1.867, 11.136], [1.402, 6.734, 12.786], [1.719, 6.225, 11.263], [2.197, 8.096, 13.135], [2.906, 2.279, 18.299], [1.485, 0.126, 21.696], [10.229, 8.232, 23.706], [6.301, 7.961, 14.826], [8.338, 0.059, 19.603], [3.232, 1.543, 22.18], [9.421, 5.69, 17.869], [7.856, 0.936, 17.879], [6.734, 0.173, 23.651], [6.488, 3.958, 19.921], [10.23, 6.792, 22.183], [3.012, 1.214, 16.462], [3.17, 9.371, 19.602], [8.828, 7.057, 19.153], [4.981, 7.906, 21.893], [8.595, 3.291, 17.463], [1.029, 10.046, 19.669], [1.232, 0.406, 14.488], [4.982, 9.379, 23.281], [8.493, 5.378, 21.697], [3.232, 0.174, 23.653], [8.478, 7.904, 21.895], [4.64, 0.06, 16.157], [1.249, 8.832, 17.996], [6.096, 2.713, 15.943], [6.728, 8.232, 23.709], [4.981, 2.658, 21.889], [6.733, 5.422, 23.652], [4.982, 4.129, 23.28], [1.636, 5.382, 19.537], [7.769, 7.999, 17.602], [10.234, 5.423, 23.656], [3.232, 5.424, 23.654], [3.232, 8.234, 23.707], [8.493, 0.126, 21.697], [1.484, 5.376, 21.697], [10.234, 0.172, 23.654], [1.414, 10.244, 16.497], [3.652, 3.968, 16.112], [8.482, 2.655, 21.894], [3.209, 6.606, 20.004], [9.952, 9.866, 15.847], [1.991, 2.15, 10.864], [1.481, 7.904, 21.896], [9.635, 8.991, 19.486], [3.199, 8.017, 18.078], [3.23, 6.794, 22.182], [6.729, 6.793, 22.183], [1.482, 9.379, 23.282], [6.874, 6.737, 19.815], [10.129, 1.0, 20.086], [7.906, 6.245, 13.786], [4.986, 0.13, 21.696], [10.234, 2.982, 23.704], [8.482, 9.378, 23.282], [6.73, 2.983, 23.706], [1.485, 2.655, 21.893], [1.484, 4.128, 23.281], [6.729, 2.734, 18.461], [3.234, 2.982, 23.706], [4.942, 6.895, 18.145], [5.077, 5.307, 19.502], [6.731, 1.545, 22.181], [0.042, 6.554, 20.066], [4.92, 1.558, 18.111], [8.485, 4.128, 23.281], [4.926, 0.062, 19.613], [6.668, 1.354, 20.073], [2.01, 5.072, 15.821], [10.233, 1.542, 22.18], [4.983, 5.379, 21.695], [3.248, 1.402, 20.026], [3.094, 9.086, 16.279], [7.978, 1.753, 15.931], [2.494, 0.126, 12.193], [9.401, 4.255, 13.074], [6.435, 10.001, 13.393], [9.13, 1.663, 14.329], [1.4, 0.461, 10.622], [8.487, 9.493, 13.705], [6.236, 8.059, 18.524], [3.378, 9.344, 13.012], [10.27, 6.756, 12.839], [5.765, 5.312, 15.142], [3.329, 4.102, 19.181], [6.677, 0.055, 15.548], [2.125, 6.206, 17.517], [8.056, 8.833, 15.715], [1.301, 0.911, 18.172], [9.001, 2.448, 12.305], [6.627, 9.331, 19.742], [9.875, 0.069, 14.102]]}, "structure_after_r2SCAN": {"cell_angstrom": [10.5, 10.5, 29.0], "elements": "O O O O O Si Si O Si Si Si Si O O O O O O Si O O O Si O Si Si O Si Si O O O O O O Si O O O O Si O O O O Si Si Si O O O Si Si Si O O O O O O O Si O O O Si O O Si Si O O Hf O O O Hf Hf O O O O Hf O O Hf O O Hf O Hf O O O Hf O O O O O Hf Hf O O O O O O O Hf O O O O O O O Hf Hf Hf Hf O O O O O Hf O O Hf Hf O O Hf Hf O O Hf Hf O Hf Hf O O O In O O In O Al O Al Al O O O O O In O In O Al", "tags": "00011101110100101100001110110011101000110001010010101100001001111000111112211211212111211122221112222112222221121112112221112222221211211211122111111111111111111111", "positions_angstrom": [[0.65, 7.372, 8.744], [7.923, 1.244, 8.973], [8.606, 9.774, 5.96], [0.09, 4.355, 15.988], [4.252, 10.39, 14.075], [7.792, 6.992, 10.098], [7.054, 9.508, 6.402], [6.533, 7.826, 10.687], [8.066, 2.83, 9.329], [5.176, 7.526, 11.459], [3.577, 5.791, 7.335], [6.248, 6.574, 14.068], [9.646, 9.429, 8.267], [1.666, 3.479, 5.408], [9.042, 7.947, 10.212], [0.365, 2.667, 7.506], [1.779, 5.9, 13.932], [2.35, 2.727, 13.236], [6.63, 6.561, 7.138], [2.725, 1.775, 7.029], [2.504, 6.864, 6.735], [7.392, 6.573, 8.582], [9.71, 4.42, 17.364], [3.281, 4.497, 11.215], [5.074, 4.243, 15.979], [6.426, 0.661, 8.71], [5.621, 0.645, 10.113], [8.92, 5.844, 12.65], [10.016, 9.482, 6.699], [9.395, 3.806, 5.635], [9.271, 3.026, 10.34], [8.14, 5.829, 11.198], [4.898, 9.547, 17.684], [0.58, 0.2, 6.516], [6.874, 1.48, 12.285], [1.262, 1.297, 7.519], [8.175, 3.65, 7.948], [7.003, 2.709, 5.709], [6.634, 3.109, 10.198], [4.036, 6.956, 10.508], [0.353, 3.848, 6.359], [1.536, 0.612, 8.948], [5.041, 6.431, 7.426], [4.464, 2.347, 11.717], [3.737, 4.37, 6.589], [1.525, 1.34, 12.996], [5.783, 1.675, 6.018], [3.136, 2.977, 6.024], [5.462, 4.549, 17.535], [4.432, 2.27, 5.291], [0.392, 4.044, 18.476], [7.929, 3.869, 6.361], [2.894, 5.811, 10.356], [2.975, 3.0, 11.675], [6.676, 9.743, 7.975], [6.801, 7.912, 6.233], [5.627, 1.62, 7.652], [6.175, 0.134, 5.576], [4.787, 8.987, 12.082], [0.434, 5.36, 6.976], [0.163, 8.031, 6.283], [10.317, 8.582, 9.476], [0.593, 9.398, 10.601], [5.384, 6.504, 12.701], [0.008, 1.073, 12.322], [0.928, 6.899, 7.189], [2.892, 5.455, 8.766], [7.207, 5.324, 6.251], [5.872, 1.957, 11.066], [1.279, 6.891, 12.7], [1.609, 6.361, 11.193], [2.087, 8.234, 13.071], [2.756, 2.45, 18.136], [1.282, 0.293, 21.547], [10.027, 8.398, 23.558], [6.196, 8.074, 14.69], [8.153, 0.223, 19.458], [3.03, 1.71, 22.031], [9.167, 5.919, 17.676], [7.685, 1.125, 17.749], [6.531, 0.34, 23.502], [6.295, 4.147, 19.786], [10.028, 6.958, 22.034], [2.874, 1.371, 16.322], [2.994, 9.553, 19.457], [8.624, 7.248, 19.017], [4.778, 8.073, 21.744], [8.36, 3.504, 17.287], [0.853, 10.256, 19.508], [1.102, 0.573, 14.384], [4.779, 9.546, 23.132], [8.29, 5.544, 21.548], [3.029, 0.34, 23.504], [8.276, 8.07, 21.746], [4.499, 0.232, 16.008], [1.07, 9.012, 17.869], [5.849, 2.826, 15.772], [6.525, 8.399, 23.56], [4.779, 2.824, 21.74], [6.53, 5.589, 23.503], [4.779, 4.296, 23.131], [1.427, 5.563, 19.376], [7.59, 8.22, 17.484], [10.032, 5.589, 23.508], [3.029, 5.591, 23.505], [3.03, 8.4, 23.558], [8.29, 0.293, 21.548], [1.281, 5.543, 21.548], [10.031, 0.338, 23.505], [1.265, 10.411, 16.351], [3.43, 4.095, 16.034], [8.279, 2.822, 21.745], [3.002, 6.784, 19.857], [9.82, 9.986, 15.709], [1.805, 2.258, 10.89], [1.278, 8.071, 21.747], [9.462, 9.174, 19.349], [3.01, 8.192, 17.941], [3.028, 6.961, 22.033], [6.527, 6.96, 22.034], [1.279, 9.546, 23.133], [6.664, 6.909, 19.672], [9.932, 1.186, 19.936], [7.814, 6.282, 13.799], [4.784, 0.297, 21.547], [10.031, 3.149, 23.555], [8.28, 9.544, 23.133], [6.527, 3.15, 23.557], [1.282, 2.821, 21.744], [1.282, 4.295, 23.132], [6.549, 2.917, 18.337], [3.031, 3.149, 23.557], [4.756, 7.074, 17.998], [4.875, 5.478, 19.34], [6.528, 1.712, 22.032], [-0.172, 6.718, 19.918], [4.75, 1.744, 17.995], [8.282, 4.295, 23.132], [4.747, 0.237, 19.469], [6.489, 1.532, 19.936], [1.808, 5.224, 15.708], [10.03, 1.708, 22.031], [4.78, 5.546, 21.546], [3.048, 1.576, 19.879], [2.94, 9.251, 16.144], [7.77, 1.908, 15.789], [2.388, 0.237, 12.118], [9.432, 4.392, 13.029], [6.324, 10.126, 13.253], [9.014, 1.802, 14.257], [1.269, 0.517, 10.6], [8.363, 9.636, 13.566], [6.046, 8.243, 18.381], [3.28, 9.456, 12.904], [10.15, 6.928, 12.799], [5.563, 5.444, 15.033], [3.11, 4.277, 19.041], [6.536, 0.179, 15.424], [1.916, 6.393, 17.373], [7.927, 8.967, 15.572], [1.131, 1.109, 18.013], [8.908, 2.606, 12.274], [6.435, 9.498, 19.624], [9.753, 0.208, 13.973]]}, "run_times": ["melt and quench of 2 cells with the learned potential PET-MAD, 64 runs (164 atoms): 1,983 to 5,738 s each on 4 vCPUs (AMD EPYC, Intel Xeon).", "r²SCAN relaxation, 128 runs (164 atoms): 97 to 1,461 s each on 16 vCPUs (AMD EPYC, Intel Xeon).", "HSE06 single point, 4 runs (164 atoms): 412 to 609 s each on 16 vCPUs (AMD EPYC)."]}